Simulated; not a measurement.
{"fragment": "SiH3SiHSiH3", "formula": "Si3H7", "covered_by": "N(CH3)2*, 5 in the cell, or 4.0 a nm²", "face": "tetragonal MoSi₂(112)", "about": "Part of a network of reactions for the thermal atomic layer deposition of MoSi2 on itself. The slab was cut from the crystal at rev-vdW-DF2's lattice (a = 3.215, c = 7.867 Å), and is 8.3 Å thick, with its lowest 57% of atoms held and Si outermost. In rev-vdW-DF2 it had the lowest surface energy of 19 endings of 9 low-index faces that aren't polar, each in its smallest cell, at chemical potentials midway between those of the film's equilibria with its two neighbouring solids. In rev-vdW-DF2's tests of this slab with Cl, CO and an adatom, a finer k-mesh than the energies' moved an energy of adsorption by up to 0.02 eV (1.8%), a wider cell (where the site was the same) by 0.03 eV (2.3%), and more held layers by 0.09 eV (7.4%), where the percentages are of those energies' mean size. Its outer atoms shift off their symmetric places, in patterns that lie within 0.02 eV a cell of one another. The film is taken to be this form of the crystal, though it may grow in another, or be amorphous.", "method": "Plane-wave PAW DFT in our DFT code. rev-vdW-DF2 made the structures and vibrations, from starts that learned potentials proposed, and r²SCAN+rVV10, optB88-vdW and RPBE are single points on those structures. optB88-vdW is close kin to rev-vdW-DF2, so their agreement shows little. RPBE has no dispersion, so it binds large fragments too weakly, to the slab and to each other. A star marks what is adsorbed. Energies are electronic, with no zero-point energy unless they say so. PET-MAD ran with D3 dispersion. The slab is Mo24Si60, with its lowest 48 atoms held, in a cell of 1.24 nm² by 27.5 Å, with a dipole correction. Its k-mesh is 2×2 shifted for structures and 3×3 for energies, which are extrapolated from a Gaussian smearing of 0.2 eV. Each energy had a search for lower electronic states. rev-vdW-DF2's also tested for a magnet, and the other methods have spin only where it found one. In a bond or a structure the slab's atoms are marked (s) and the layer's (l), and z is from the slab's highest atom under the layer alone. Atoms count as bonded within 1.22 times the sum of their covalent radii plus 0.1 Å, and hollows of different stacking aren't told apart. Wavenumbers are with the slab held still, so by the reduced mass the stretch of a bond to one of its atoms is too low, by up to about half where that atom is much the lighter. The layer is held still too, so the stretch of a heavy atom's bond to one of its light atoms can be several times too low. The layer's copies are spectators, and whatever the equation names is added to them. Every structure has that same count, which stay whole on the slab but are arranged anew, and its energy is taken against the layer alone, as its own search arranged it, which needn't be the lowest way. What is added can squeeze the spectators into the rest of a small cell, which can cost more than on a wide face at this coverage. Only a metal atom that is added, bare or in a complex, may bond to spectators, and not if one of its ligands is their like. Any other bond to one counts as another species, and so as another step. Whether such a layer would form, or last at a process's temperature, isn't tested here.", "the_layer_alone_in_rev-vdW-DF2": {"copies_by_their_bonds": {"N to 1 Si": 5}}, "known_errors": ["Against 9 binding energies of H, O and small molecules on Ru, Rh and Ir, derived from measurements, the mean absolute error was 0.33 eV (29% of the mean size) in rev-vdW-DF2, 0.49 (43%) in r²SCAN+rVV10, 0.33 (29%) in optB88-vdW and 0.29 (25%) in RPBE. In rev-vdW-DF2, all of them were too strong. RPBE's error is mostly that of NH₃ and two alkanes, which it binds too weakly or not at all. In rev-vdW-DF2, 7 differences between them of over 0.2 eV (0.61 on average) were 25% off, and 100% had the right sign. So rev-vdW-DF2 missed our pass mark (0.2 eV and 25%, with differences under 50% off and 85% right in sign). Trends between faces are barely tested. No measured case had a halogen, a precursor or a large ligand, or was on Mo or a compound.", "That check is of clean faces. Among spectators only two values were checked, water's binding among O on Ru and CO's barrier to burning among O on Rh (with 0.44 of a layer, against the measured 0.5), and the mean absolute error was 0.18 eV (20% of the mean size) in rev-vdW-DF2, 0.33 (37%) in r²SCAN+rVV10, 0.18 (21%) in optB88-vdW and 0.27 (30%) in RPBE. These are too few for a pass.", "A lower arrangement may exist. A fragment that is no step's reactant has seldom had such a start.", "Of 161 random states and tops on covered faces, a search twice as long from another seed found one lower by over 0.1 eV for 29 (18%), by 1.12 eV at most, and only a higher one for 25. It found one for 1 of the 2 that had none.", "In 14 random cases with no spin in the narrower cells, VASP's r²SCAN+rVV10 gave the saddles' heights over their two ends within 0.008 eV of this program's on average (1.0% of their mean size), and 0.04 eV at worst."], "search": "The learned potential PET-MAD relaxed 68 starts, and then 48 changes to the lowest. Some were set aside, as it broke up (1 start); it bonded to a spectator (1 start). Another learned potential relaxed the lowest again. DFT relaxed 4 of the proposed structures.", "reaction": "3 SiH4(g) → SiH3SiHSiH3* + 2.5 H2(g)", "its_energy_eV": {"covered": {"rev-vdW-DF2": -0.01, "r²SCAN+rVV10": -0.05, "optB88-vdW": -0.11, "RPBE": 1.82, "range": "1.93 eV, 388% of their mean size (0.10 eV without RPBE)", "signs": "differ, but only by RPBE's"}, "clean": {"rev-vdW-DF2": -1.08, "r²SCAN+rVV10": -1.09, "optB88-vdW": -1.12, "RPBE": -0.27}}, "rise_from_the_clean_face_eV": {"rev-vdW-DF2": 1.07, "r²SCAN+rVV10": 1.04, "optB88-vdW": 1.01, "RPBE": 2.1, "range": "1.09 eV, 84% of their mean size (0.06 eV without RPBE)", "signs": "agree"}, "in_rev-vdW-DF2": {"bonded": "Si to 1 Si", "bonded_on_the_clean_face": "Si to 1 Si", "bonds_to_the_slab_Å": {"Si5–Si(s)": [2.41]}, "own_bonds_Å": {"Si1–H2": 1.5, "Si1–H3": 1.5, "Si1–H4": 1.5, "Si1–Si5": 2.36, "Si5–H6": 1.5, "Si5–Si7": 2.34, "Si7–H8": 1.49, "Si7–H9": 1.5, "Si7–H10": 1.5}, "bader_charge_e": -0.13, "bader_charges_e": {"Si1": 1.86, "Si5": 0.65, "Si7": 1.88}, "work_function_eV": {"the_layer_alone": 3.76, "with_it": 4.14}, "wavenumbers_cm-1": "74 89 105 113 119 159 210 230 346 412 426 458 485 512 555 655 702 833 857 913 921 927 936 2116 2121 2127 2138 2141 2149 2181", "to_the_nearest_spectators_Å": ["H6–H(l) 2.26", "Si7–H(l) 2.72", "Si5–H(l) 2.84"], "structure_Å": "Si1 0.00 0.00 4.26; H2 -0.09 -1.49 4.29; H3 1.42 0.39 4.55; H4 -0.85 0.53 5.38; Si5 -0.78 1.07 2.31; H6 -2.25 0.76 2.27; Si7 -0.80 3.23 3.22; H8 -0.55 4.26 2.17; H9 -2.11 3.47 3.90; H10 0.25 3.38 4.27; Si(s) -0.10 0.86 0.01; H(l) -4.37 1.43 1.88; H(l) 1.54 2.77 1.90; H(l) -1.68 -1.61 2.18"}, "run_times": ["a search for a fragment's layers with the learned potential PET-MAD (165 atoms): 3,953 s on 16 vCPUs (AMD EPYC).", "anneals by molecular dynamics, and relaxations with a learned potential, and not DFT (129 atoms): 100 s on one shared H100.", "relaxations with a learned potential, and not DFT, 2 runs (129 to 139 atoms): 2 s each on one shared H100.", "rev-vdW-DF2 relaxation of a slab in our DFT code, 9 runs (129 to 139 atoms): 160 to 580 s each on 16 vCPUs (AMD EPYC, Intel Xeon).", "rev-vdW-DF2 single point on a slab in our DFT code, with a search for lower electronic states, 4 runs (129 to 139 atoms): 46 to 996 s each on 16 vCPUs (AMD EPYC, Intel Xeon).", "a search for a fragment's poses with the learned potential PET-MAD (94 atoms): 587 s on 16 vCPUs (AMD EPYC).", "a search for a fragment's poses among spectators with the learned potential PET-MAD (139 atoms): 713 s on 16 vCPUs (AMD EPYC).", "r²SCAN+rVV10 single point on a slab in our DFT code, with a search for lower electronic states, 2 runs (129 to 139 atoms): 141 to 300 s each on 16 vCPUs (AMD EPYC, Intel Xeon).", "optB88-vdW single point on a slab in our DFT code, with a search for lower electronic states, 2 runs (129 to 139 atoms): 133 to 152 s each on 16 vCPUs (Intel Xeon).", "RPBE single point on a slab in our DFT code, with a search for lower electronic states, 2 runs (129 to 139 atoms): 55 to 108 s each on 16 vCPUs (AMD EPYC, Intel Xeon).", "rev-vdW-DF2 force constants of an adsorbate by finite differences in our DFT code, 2 runs (139 atoms): 395 to 716 s each on 16 vCPUs (AMD EPYC, Intel Xeon)."]}